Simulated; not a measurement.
{"series": "The resistance of grain boundaries in Ag (fcc): twist on (111)", "what_changes": "the twist angle. A member keeps its usual name, which may be another description of the same boundary.", "about": "These values are gathered from the members' own records, and the series may have further members that aren't given here. A pair of members is compared in the methods that have both. The methods disagree on it if two put it in opposite orders, each by more than any stated margin, and it's otherwise too close to tell if one is within that margin. Signs are counted likewise. A percentage is null where the mean size is within the margin. Agreement between methods doesn't show that they're right.", "quantities": [{"quantity": "the specific resistance at 300 K, in fΩ m²", "methods_and_checks": ["Landauer transmission from plane-wave DFT, in r²SCAN, PBEsol and LAK (the meta-GGA of Lebeda, Aschebrock and Kümmel), across one flat, ordered boundary that r²SCAN relaxed from potentials' proposals. The resistance leaves out the perfect crystals' ballistic one. This method missed its lab check. As a share of what measured polycrystals show for each boundary crossed, which is itself uncertain by up to twofold, the median resistance of clean coincidence boundaries was about 90% in Al, 20% in Cu and 20% in Ni. Against less certain measurements it was about 50% in Au and 80% in Mo. Aluminium's coherent twin resisted 9 times as much as in its one measurement, in each of two programs. Earlier studies by this method missed too, as real boundaries in bulk metals resisted more than the calculated ones."], "members": [{"member": "Σ21 (111) twist boundary, at 21.8°", "r²SCAN": 0.0889, "PBEsol": 0.0997, "LAK": 0.0831}, {"member": "Σ7 (111) twist boundary, at 38.2°", "r²SCAN": 0.0883, "PBEsol": 0.0993, "LAK": 0.0825}, {"member": "Σ3 (111)[1-10] symmetric tilt boundary, at 60.0°", "r²SCAN": 0.0111, "PBEsol": 0.0145, "LAK": 0.00887}], "agreement": {"margin": 0.02, "all methods": {"on_each_member's_sign": {"agree": 2, "disagree": 0, "too_close_to_tell": 1}, "on_each_pair's_order": {"agree": 2, "disagree": 0, "too_close_to_tell": 1}}, "PBEsol against r²SCAN": {"on_each_member's_sign": {"agree": 2, "disagree": 0, "too_close_to_tell": 1}, "on_each_pair's_order": {"agree": 2, "disagree": 0, "too_close_to_tell": 1}, "mean_difference": 0.0084, "mean_absolute_difference_as_percent_of_the_mean_size": 13.4, "mean_absolute_difference_in_changes_between_members_as_percent_of_their_mean_size": 9.8}, "LAK against r²SCAN": {"on_each_member's_sign": {"agree": 2, "disagree": 0, "too_close_to_tell": 1}, "on_each_pair's_order": {"agree": 2, "disagree": 0, "too_close_to_tell": 1}, "mean_difference": -0.00461, "mean_absolute_difference_as_percent_of_the_mean_size": 7.3, "mean_absolute_difference_in_changes_between_members_as_percent_of_their_mean_size": 4.6}}}]}